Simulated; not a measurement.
{"formula": "CoZn15", "space_group": "P-6m2", "property": "electric field gradients and quadrupole couplings", "method": {"name": "r²SCAN", "program": "dft", "known_error": "In our tests on 74 crystals, none a known magnet or with a U, 83 quadrupole couplings lay typically 10% from the measured ones, but small ones can be far off, and in four salts with nearly degenerate d orbitals Fe's Mössbauer splittings were mostly 1.6 to 3 times too large."}, "notes": ["The gradients are for atoms at rest. Vzz is the tensor's principal value of largest size. A coupling is the size of eQVzz/h, for the isotope's tabulated quadrupole moment Q (Stone, IAEA, INDC(NDS)-0833, 2021). A site's number counts its element's sites in the structure's order.", "The gradients are those of the magnetic state, whose order, uneven filling of the orbitals or slight distortion can give a site a gradient or an asymmetry that the structure's symmetry forbids. Where it makes a site's atoms differ, the largest is given. An NQR line leaves out the hyperfine field of that order, which would split it.", "The remaining notes are on the crystal's structure and ground state.", "r²SCAN puts the magnetic metals Cr, Fe and Co too low in energy beside many of their compounds, so one that has been made can seem unstable, most of all where that element is among its competing phases.", "r²SCAN can give a metal moments that are too large, or that the real one lacks, and can choose the wrong order."], "caution": "Some of these results are doubtful; see the notes after them.", "structure": {"cell": {"a": 5.44, "c": 8.536}, "sites": [["Co", "1a", 0, 0, 0], ["Zn", "1b", 0, 0, 0.5], ["Zn", "2h", "1/3", "2/3", 0.2553], ["Zn", "3j", 0.4977, 0.5023, 0], ["Zn", "3k", 0.5022, 0.4978, 0.5], ["Zn", "6n", 0.8364, 0.1636, 0.2432]], "relaxed_in": "r²SCAN", "starting_structure": "a calculated one from the Alexandria database"}, "values": {"sites": {"Co": {"Vzz_1e21_V_per_m2": 0.18, "asymmetry": 0.0, "Vzz_axis": "along c", "isotope": "59Co", "quadrupole_coupling_size_MHz": 1.85, "highest_NQR_line_MHz": 0.397}, "Zn1": {"Vzz_1e21_V_per_m2": null}, "Zn2": {"Vzz_1e21_V_per_m2": -0.55, "asymmetry": 0.0, "isotope": "67Zn", "quadrupole_coupling_size_MHz": 1.62, "highest_NQR_line_MHz": 0.486}, "Zn3": {"Vzz_1e21_V_per_m2": -3.33, "asymmetry": 0.17, "isotope": "67Zn", "quadrupole_coupling_size_MHz": 9.81, "highest_NQR_line_MHz": 2.93}, "Zn4": {"Vzz_1e21_V_per_m2": -1.01, "asymmetry": 0.0, "isotope": "67Zn", "quadrupole_coupling_size_MHz": 2.97, "highest_NQR_line_MHz": 0.891}, "Zn5": {"Vzz_1e21_V_per_m2": -2.25, "asymmetry": 0.24, "isotope": "67Zn", "quadrupole_coupling_size_MHz": 6.63, "highest_NQR_line_MHz": 1.97}}}, "ground_state": {"method": "r²SCAN", "program": "dft", "energy_above_hull_meV_per_atom": 35, "magnetic_order": "ferromagnetic", "kind_of_order_is_decided_in_this_method": false}, "notes_on_the_results": {"notes": ["In 10²¹ V/m², Vzz comes out as +0.19 (asymmetry 0.00) at Zn1. That isn't given as a value, since it changes much with the k-points.", "At Co, a coarser mesh of k-points changes the gradient by 17%.", "By Löwdin's projections, Co's d orbitals hold 8.16 electrons, and dxy + dx²−y² − (dxz + dyz)/2 − dz² is +0.05, with z along the axis of Vzz. These counts move charge from anions to cations, so they compare only between sites with like neighbours, and to about 0.03 electron. A positive imbalance makes Vzz more positive, but uneven p orbitals, which aren't counted, often outweigh it.", "At Zn2, Zn3, Zn4 and Zn5, a coarser mesh of k-points may change the gradient by up to a quarter, or by 0.04 × 10²¹ V/m² where it is small.", "The remaining notes are on the crystal's structure and ground state.", "The magnetic order is undecided, since the lowest states are too close to rank with confidence."]}, "run_times": {"this_property": ["r²SCAN single point with electric field gradients, 2 runs (16 atoms, spin-polarised): 65 s (486 k-points) and 1.7 min (1,152 k-points) on 16 vCPUs (AMD EPYC).", "r²SCAN single point (16 atoms, 1,152 k-points, spin-polarised): 2.0 min on 16 vCPUs (AMD EPYC).", "Together these used 77 vCPU-minutes."]}}